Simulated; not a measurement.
{"formula": "In6IrCl10", "space_group": "P-1", "property": "Mössbauer parameters", "of": {"nucleus": "193Ir"}, "method": {"name": "r²SCAN+rVV10", "program": "dft", "known_error": "These runs use's own PAW data, which differ from the ground state's."}, "notes": ["Spin–orbit coupling is left out, which can move the gradients at and beside In and Ir. In our tests it moved some heavy elements' by next to nothing, and Bi's in Bi₂Se₃ by over half."], "caution": "The crystal's structure or ground state is in some doubt; see the notes after the results.", "values": {"sites": {"Ir": {"isomer_shift_mm_per_s": -0.31, "quadrupole_splitting_mm_per_s": 4.52, "Vzz_1e21_V_per_m2": 29.2, "asymmetry": 0.11, "Vzz_axis": "at 79° to its shortest bond (to In)"}}}, "structure": {"cell": {"a": 7.054, "b": 8.267, "c": 8.755, "alpha": 97.56, "beta": 108.05, "gamma": 99.52}, "sites": [["In", "2i", 0.0533, 0.0212, 0.3093], ["In", "2i", 0.1062, 0.718, 0.9885], ["In", "2i", 0.3855, 0.1549, 0.1386], ["Ir", "1a", 0, 0, 0], ["Cl", "2i", 0.0459, 0.7997, 0.4812], ["Cl", "2i", 0.1969, 0.5321, 0.1909], ["Cl", "2i", 0.3226, 0.6102, 0.8206], ["Cl", "2i", 0.4251, 0.2027, 0.4443], ["Cl", "2i", 0.4238, 0.0858, 0.8279]], "relaxed_in": "r²SCAN+rVV10", "starting_structure": "a guess, made by putting other elements into another crystal's structure, and relaxing or resizing it with learned potentials"}, "ground_state": {"method": "r²SCAN+rVV10", "program": "dft", "energy_above_hull_meV_per_atom": 43, "magnetic_order": "none"}, "notes_on_the_results": {"notes": ["The parameters are for atoms at rest. Velocities are for the γ ray of 73 keV. The splitting has the sign of eQVzz, for the ground level's tabulated quadrupole moment Q of +751 mb (Stone, IAEA, INDC(NDS)-0833, 2021).", "By Löwdin's projections in the DFT code, Ir's d orbitals hold 8.32 electrons, and dxy + dx²−y² − (dxz + dyz)/2 − dz² is −0.11, with z along the axis of Vzz. These counts move charge from anions to cations, so they compare only between sites with like neighbours, and to about 0.03 electron. A positive imbalance makes Vzz more positive, but uneven p orbitals, which aren't counted, often outweigh it.", "The isomer shift is against Ir metal, from the density at the nucleus by a straight line that is fitted to the measured shifts of 7 sites. So few sites make the known error itself unsure, and five of them are complex ions, which we calculated in salts of our own choice.", "The remaining notes are on the crystal's structure and ground state.", "The ground state's Fermi level lies about 0.3 eV below a gap of about 2.1 eV, with 1 hole between them for every 17 atoms.", "In our runs, under 1% of the halogen-rich crystals that began from a measured structure were metals without moments. So the real crystal may distort, split its valences or take moments, and have a gap, though HSE06 seldom opened one in such a metal's own structure."]}, "run_times": {"this_property": ["r²SCAN+rVV10 single point with electric field gradients (17 atoms, 432 k-points): 44 s on 16 vCPUs (Intel Xeon).", "r²SCAN+rVV10 single point with electric field gradients on a coarser k-mesh as a check (17 atoms, 210 k-points): 1.9 min on 4 vCPUs (Intel Xeon).", "r²SCAN+rVV10 single point (17 atoms, 210 k-points): 67 s on 16 vCPUs (Intel Xeon).", "Together these used 37 vCPU-minutes."]}}